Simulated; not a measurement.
{"formula": "AlAs", "space_group": "F-43m", "property": "the elastic constants, and the bulk, shear and Young's moduli", "method": {"name": "small strains, starting from the crystal as relaxed in BEEF-vdW", "program": "VASP 6.6.1", "run_in": "BEEF-vdW", "as_run": ["VASP strained the relaxed crystal, in BEEF-vdW."], "in_general": "The cell is strained slightly along each independent direction, its atoms are relaxed, and the elastic constants are read from the stresses, in the ground state's own method and magnetic order. The moduli are Hill's means for a dense polycrystal at 0 K. They say how a perfect crystal gives at first, and nothing of when it yields or breaks. Our DFT code, VASP or ABINIT gives the forces and stresses, and our own scripts fit the constants to them. Outside our DFT code they also relax the atoms, and they correct VASP's stress for its cutoff."}, "notes": ["VASP strained the relaxed crystal, in BEEF-vdW."], "structure": {"cell": {"a": 5.741}, "sites": [["Al", "4a", 0, 0, 0], ["As", "4c", 0.25, 0.25, 0.25]], "relaxed_in": "BEEF-vdW", "starting_structure": "a measured one from the Crystallography Open Database"}, "values": {"bulk_modulus_in_GPa": 66, "shear_modulus_in_GPa": 41, "Young's_modulus_in_GPa": 102}, "notes_on_the_results": {"notes": ["Elastic constants in GPa (atoms relaxed under strains of about 1%): C₁₁ = 104, C₁₂ = 47.5, C₄₄ = 52.7.", "A polycrystal, by Hill's mean: bulk modulus 66.4 GPa, shear modulus 41.1 GPa, Young's modulus 102 GPa, Poisson's ratio 0.24."]}, "run_times": {"this_calculation": ["The learned potential PET-OMat, finite-difference Hessian to precondition DFT's relaxation, 2 runs (2 atoms): 8 to 9 s each on 4 vCPUs (AMD EPYC).", "VASP, BEEF-vdW relaxation in a fixed cell for the elastic constants, 2 runs (2 atoms, 7×7×7 k-mesh, 2 steps): 32 to 49 s each on 16 vCPUs.", "Together these used 23 vCPU-minutes."]}}